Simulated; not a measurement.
{"formula": "CaIn2SnO6", "space_group": "R3", "property": "band gap", "method": {"name": "HSE06, without phonons or spin–orbit coupling, but for the values that name the coupling", "program": "dft", "known_error": "In our tests on 31 oxides and halides of Zn, Cd, Ga, In, Ge, Sn or Sb, HSE06's gap was nearly always narrower than the measured one, by 0.55 eV on average."}, "notes": ["HSE06's band edges were sought on its k-mesh, at points where the ground state's bands lie at or near their edges, and where its own levels pointed to a narrower gap. So a place that symmetry doesn't fix is usually taken from those bands, and is only rough.", "The change that spin–orbit coupling makes to the gap is from HSE06 made self-consistent with it.", "Coordinates of k are in the reciprocal axes of the conventional cell."], "structure": {"cell": {"a": 5.53, "c": 14.744}, "sites": [["Ca", "3a", 0, 0, 0], ["In", "3a", 0, 0, 0.2156], ["In", "3a", 0, 0, 0.7206], ["Sn", "3a", 0, 0, 0.5128], ["O", "9b", 0.0118, 0.3579, 0.7827], ["O", "9b", 0.0635, 0.6897, 0.2755]], "relaxed_in": "r²SCAN", "starting_structure": "a calculated one from the Alexandria database"}, "values": {"band_gap_eV": 3.36, "gap_type": "indirect", "valence_top_at": "near k = (0.53, −0.25, 0.44)", "conduction_bottom_at": "Γ", "least_direct_gap_eV": 3.42, "least_direct_gap_at": "Γ", "band_gap_with_spin_orbit_eV": 3.35, "least_direct_gap_with_spin_orbit_eV": 3.42}, "ground_state": {"method": "r²SCAN", "program": "dft", "energy_above_hull_meV_per_atom": 35, "band_gap_eV": 2.4, "band_gap_with_spin_orbit_eV": 2.4, "magnetic_order": "none"}, "run_times": {"this_property": ["HSE06 single point with band energies, 2 runs (10 atoms, bands at 1 k-point): 13 s (3×3×3 k-mesh) and 22 s (4×4×4 k-mesh) on 16 vCPUs (AMD EPYC).", "HSE06+SOC single point with band energies (10 atoms, 3×3×3 k-mesh, bands at 1 k-point): 61 s on 16 vCPUs (AMD EPYC).", "Together these used 26 vCPU-minutes."]}}